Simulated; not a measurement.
{"formula": "Ti2Nb3Al3", "space_group": "Pmmm", "property": "optical response and colour of a metal", "method": {"name": "r²SCAN", "program": "dft", "known_error": "In our tests on 21 metals, its reflectance near 633 nm missed the measured one by 4 percentage points in the median, but by 19 to 28 in copper, TiN and AuAl₂, and in an earlier test by 38 in VN."}, "notes": ["The spectrum is that of independent particles, without local fields or spin–orbit coupling. The free electrons' damping isn't calculated, but taken as 0.1 eV. The transitions between bands are smeared by 0.1 eV, and their lifetimes, which would smooth peaks and dips, are left out.", "A reflectance is a flat surface's at normal incidence, and the colour is that of its mirror reflection in daylight. They and ε are means over polarisations. The film is free-standing and has that mean ε, and the sunlight is AM1.5G. The sphere is far smaller than the wavelength, and a value for a range is a mean over photon energy.", "The lowest plasmon is taken as the first energy at which ε₁ rises through zero with an ε₂ under 2, or under 5 if that zero is sharp. The strongest peak of energy loss can lie far higher. Over 8 eV ε₁ often grazes zero, so the plasmon can be many eV wide, and another zero could have counted. Its energy hasn't been tested against measurement."], "values": {"unscreened_plasma_energy_of_free_electrons_eV": 3.33, "least_unscreened_plasma_energy_over_polarisations_eV": 3.01, "polarisation_of_plasmon_and_onset": "along a", "lowest_plasmon_eV": 18.15, "interband_onset_eV": null, "reflectance_percent": {"450 nm": 53, "550 nm": 54, "633 nm": 57, "650 nm": 59}, "permittivity_at_633_nm": {"ε1": -3.2, "ε2": 21}, "interband_ε2": {"0.5 eV": 92, "0.75 eV": 64, "1 eV": 52, "1.25 eV": 41, "1.5 eV": 34, "2 eV": 20, "3 eV": 19, "5 eV": 8.5}, "plasmonic_quality_−ε1/ε2_at_633_nm": 0.15, "colour_CIELAB": {"L*": 79, "a*": 1, "b*": 1, "C*": 2}, "sunlight_absorbed_by_an_opaque_piece_percent": 38, "daylight_through_a_10_nm_film_percent": 22, "width_of_hyperbolic_range_eV": 0.0, "absorption_of_a_small_sphere_in_water_um2_per_um3": {"400 to 700 nm": 13, "700 to 1350 nm": 4.0}, "mean_interband_ε2_from_800_to_2500_nm": 55}, "structure": {"cell": {"a": 3.763, "b": 4.195, "c": 8.494}, "sites": [["Ti", "2q", 0, 0, 0.2534], ["Nb", "1e", 0, 0.5, 0], ["Nb", "2t", 0.5, 0.5, 0.2494], ["Al", "1b", 0.5, 0, 0], ["Al", "1d", 0.5, 0, 0.5], ["Al", "1g", 0, 0.5, 0.5]], "relaxed_in": "r²SCAN", "starting_structure": "a calculated one from the Alexandria database"}, "ground_state": {"method": "r²SCAN", "program": "dft", "energy_above_hull_meV_per_atom": 65, "magnetic_order": "none"}, "notes_on_the_results": {"notes": ["The free electrons' plasma energy is 3.33 eV (3.6 along a, 3.0 along b and 3.4 along c). The plasmon is given for light polarised along a, where the crystal conducts best. That polarisation's ε₁ first rises through zero at 0.35 eV, but with an ε₂ of 123 that is too damped to count as a plasmon. The lowest zero that is sharp, or has little loss, is the plasmon at 18.15 eV.", "For light polarised along a, the ε₂ of the transitions between bands is already over 1 at 0.3 eV, the lowest energy that is looked at, so no onset is given. A clear window, in which it stays under 1 just above the plasmon, is looked for only where the plasmon lies under 5 eV.", "At 633 nm, depending on the polarisation, it reflects 54% along a, 55% along b and 63% along c, a contrast of 10 points by the unrounded values.", "The absorption of a small sphere of it in water has no strong, clear peak between 0.5 and 5 eV, but rises to 64 μm² per μm³ by 5 eV. The sphere's plasmon needs ε₁ near −3.5 and a small ε₂.", "From 1.98 eV to 3.45 eV, ε₁ is negative for one polarisation and positive for another, and that is the widest of several such stretches. But to count as hyperbolic it has to be larger in size than ε₂ in both, and no such range is 0.05 eV wide. Within that stretch it comes nearest at 2.16 eV, where ε is 1.6 + 19i along a, 3.9 + 22i along b and −3.8 + 19i along c."]}, "run_times": {"this_property": ["r²SCAN single point with independent-particle optics (8 atoms, 432 k-points, 216-point k-mesh for the optics, 103 bands, k·p interpolation between the k-points): 75 s on 4 vCPUs (AMD EPYC)."]}}